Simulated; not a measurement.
{"formula": "C8H15F3N4O4", "space_group": "P2_1", "property": "spin–orbit splittings at the band edges", "method": {"name": "r²SCAN with spin–orbit coupling", "program": "dft", "known_error": "In our tests on 11 semiconductors with no atom heavier than tellurium, r²SCAN's split-off energies were typically 5% under the measured ones (in Carrier and Wei, arXiv:cond-mat/0403409), while its gaps are usually too narrow, and its spin splittings have had only one test against measurement (Sakano et al., arXiv:1205.3005)."}, "notes": ["The bands, and so the gap, were made self-consistent with spin–orbit coupling, with no atom moved.", "Coordinates of k are in the reciprocal axes of the conventional cell.", "The remaining notes are on the crystal's structure and ground state.", "In a crystal of molecules, the gap in r²SCAN+rVV10 was typically 35 to 45% narrower than by G₀W₀ in our tests."], "structure": {"cell": {"a": 10.472, "b": 5.642, "c": 10.346, "beta": 105.54}, "sites": [["C", "2a", 0.0006, 0.0005, 0.2526], ["C", "2a", 0.0797, 0.8998, 0.161], ["C", "2a", 0.1633, 0.2003, 0.7236], ["C", "2a", 0.214, 0.0224, 0.1905], ["C", "2a", 0.2846, 0, 0.0801], ["C", "2a", 0.3034, 0.6327, 0.565], ["C", "2a", 0.3369, 0.7526, 0.0634], ["C", "2a", 0.3588, 0.4418, 0.4862], ["H", "2a", -0.0108, 0.1918, 0.2373], ["H", "2a", 0.0231, 0.6175, 0.3968], ["H", "2a", 0.0236, 0.9305, 0.0566], ["H", "2a", 0.0535, 0.974, 0.3578], ["H", "2a", 0.1086, 0.9335, 0.5907], ["H", "2a", 0.0919, 0.7082, 0.1744], ["H", "2a", 0.1982, 0.4691, 0.8571], ["H", "2a", 0.1992, 0.2125, 0.2029], ["H", "2a", 0.216, 0.049, 0.9842], ["H", "2a", 0.2785, 0.9592, 0.2856], ["H", "2a", 0.3142, -0.0328, 0.7271], ["H", "2a", 0.3631, 0.2326, 0.809], ["H", "2a", 0.3552, 0.3436, 0.0915], ["H", "2a", 0.4526, 0.1525, 0.0391], ["H", "2a", 0.4596, 0.1565, 0.2004], ["O", "2a", 0.1895, 0.704, 0.5076], ["O", "2a", 0.252, 0.59, 0.0306], ["O", "2a", 0.3757, 0.6908, 0.6768], ["O", "2a", 0.4595, 0.7277, 0.0829], ["N", "2a", 0.0739, 0.0706, 0.6364], ["N", "2a", 0.132, 0.403, 0.7739], ["N", "2a", 0.2878, 0.122, 0.7649], ["N", "2a", 0.3953, 0.1733, 0.1058], ["F", "2a", 0.2896, 0.2384, 0.4804], ["F", "2a", 0.3476, 0.5087, 0.3586], ["F", "2a", 0.4864, 0.3918, 0.5429]], "relaxed_in": "r²SCAN+rVV10", "starting_structure": "a measured one from the Crystallography Open Database"}, "values": {"r²SCAN_gap_without_the_coupling_eV": 5.35, "r²SCAN_gap_with_the_coupling_eV": 5.35, "valence_top_at": "near k = (0.04, 0.46, −0.46)", "conduction_bottom_at": "near k = (0.04, 0.46, 0.04)", "valence_spin_splitting_meV": 1, "conduction_spin_splitting_meV": 0}, "ground_state": {"method": "r²SCAN+rVV10", "program": "dft", "energy_above_hull_meV_per_atom": 174, "magnetic_order": "none"}, "notes_on_the_results": {"notes": ["Without the coupling, neither edge is a threefold level that lies clear of the other bands, so no split-off energy is given.", "Spins at the valence edge: the band's two branches lie within 1 meV of each other. The edge lies 0.062 Å⁻¹ from the zone-boundary point k = (0, 0.5, 0.5), where time reversal makes them meet, and 3.5 meV higher than the band there. That is more than the splitting, so the edge has been moved by something else, and no linear coefficient describes it.", "Spins at the conduction edge: the band's two branches lie within 1 meV of each other. At the zone-boundary point k = (0, 0.5, 0) the level is fourfold, or nearly, so no one linear coefficient describes it.", "The remaining notes are on the crystal's structure and ground state.", "Its volume ends 6% smaller than in the measured structure from which it began. The calculation leaves out thermal and zero-point expansion."]}, "run_times": {"this_property": ["r²SCAN single point, 2 runs (68 atoms): 16 s (16 k-points) and 36 s (72 k-points) on 16 vCPUs (Intel Xeon).", "r²SCAN single point with band energies, 3 runs (68 atoms, 16 k-points): from 28 s (bands at 61 k-points) to 44 s (bands at 47 k-points) on 16 vCPUs, summing to 1.7 min.", "r²SCAN+SOC single point with band energies (68 atoms, 16 k-points, with a search for the band edges over many further k-points): 5.3 min on 16 vCPUs (Intel Xeon).", "Together these used 2.1 vCPU-hours."]}}